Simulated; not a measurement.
{"formula": "BaCu9Ge4", "space_group": "I4/mcm", "property": "relaxed structure and formation energy", "method": {"name": "r²SCAN", "program": "dft", "known_error": "On alloys and other crystals with few anions or none in our tests, it missed measured formation enthalpies by 0.05 eV per atom and volumes by 1.5% on average. Its competing phases and elements may have used any of our builds. Put on one zero, their energies agreed within 0.13 meV per atom in nine of ten, but about one magnetic run in fifty ended in another state."}, "notes": ["A learned potential took the relaxation's first steps, and DFT finished it. No distortion of lower symmetry was looked for, except any that an order of spins or orbitals brings, so the crystal may be unstable against one.", "The hull is built from a list of measured and predicted phases of these elements, in the same method. Most of those were relaxed by a learned potential and then loosely by DFT, which in a few left the potential's cell as it was.", "In our tests the cohesive energies of 22 transition metals missed by 0.4 eV per atom on average, and a compound carries its elements' errors in proportion.", "The states at the Fermi level are averaged over about 0.1 eV.", "A label such as Cu1 counts that element's sites, in the structure's order.", "The formation energy is relative to bcc Ba, fcc Cu and diamond Ge.", "Our list of phases has no other structure of this formula, so none was compared."], "structure": {"cell": {"a": 8.29, "c": 11.956}, "sites": [["Ba", "4a", 0, 0, 0.25], ["Cu", "4d", 0, 0.5, 0], ["Cu", "16k", 0.0616, 0.2049, 0], ["Cu", "16l", 0.1162, 0.6162, 0.3223], ["Ge", "16l", 0.1785, 0.6785, 0.1198]], "relaxed_in": "r²SCAN", "before_relaxation": {"source": "a measured one from the Crystallography Open Database", "space_group": "I4/mcm", "cell": {"a": 8.338, "c": 12.011}, "sites": [["Ba", "4a", 0, 0, 0.25], ["Cu", "4d", 0, 0.5, 0], ["Cu", "16k", 0.0617, 0.2042, 0], ["Cu", "16l", 0.1171, 0.6171, 0.3221], ["Ge", "16l", 0.1782, 0.6782, 0.1197]]}}, "values": {"formation_energy_eV_per_atom": -0.16, "energy_above_hull_meV_per_atom": 0, "cohesive_energy_eV_per_atom": 3.92, "band_gap_eV": 0.0, "states_at_fermi_level_per_eV_per_atom": 0.18, "unenhanced_sommerfeld_coefficient_mJ_per_K2_per_mol_of_atoms": 0.43, "density_g_per_cm3": 8.08, "volume_Å3_per_atom": 14.67, "magnetic_order": "none", "dimensions_of_bonding": 3, "is_polar": false, "nearest_neighbours_Å": {"Cu–Cu": 2.5, "Cu–Ge": 2.5, "Ba–Ge": 3.42}, "neighbours": {"Ba": "8 Ge at 3.42 Å and 16 Cu (8 at 3.43 and 8 at 3.48 Å)", "Cu1": "8 Cu (4 at 2.50 and 4 at 2.52 Å) and 4 Ge at 2.54 Å [icosahedron]", "Cu2": "6 Cu at 2.50 to 2.74 Å, 4 Ge (2 at 2.60 and 2 at 2.64 Å) and 2 Ba at 3.48 Å", "Cu3": "4 Ge (1 at 2.50, 1 at 2.53 and 2 at 2.59 Å), 6 Cu at 2.52 to 2.72 Å and 2 Ba at 3.43 Å", "Ge": "9 Cu at 2.50 to 2.64 Å, 1 Ge at 2.86 Å and 2 Ba at 3.42 Å"}, "lowest_mixture_of_other_formulas": [{"formula": "Cu", "share_of_atoms": 0.607}, {"formula": "Ba4Cu3Ge20", "space_group": "Pm-3n", "share_of_atoms": 0.321, "formation_energy_eV_per_atom": -0.321, "structure_is_from": "the Materials Project"}, {"formula": "BaGe2", "space_group": "Pnma", "share_of_atoms": 0.071, "formation_energy_eV_per_atom": -0.631, "structure_is_from": "the Materials Project"}], "energy_above_that_mixture_meV_per_atom": -11}, "measured": ["Measured at an unlisted temperature: a = 8.338 Å and c = 12.011 Å (Kranenberg and Mewis, Zeitschrift für anorganische und allgemeine Chemie 629, 1023, 2003; COD 1537050). The relaxed volume is 1.6% smaller. In the measured cell, the relaxed fractional coordinates put every atom within 0.02 Å of its measured place.", "Measured: volume 14.91 Å³/atom (diffraction)."], "notes_on_the_results": {"notes": ["The relaxed crystal is itself among the listed phases, one from the Materials Project, and the Materials Project or the COD lists a sample in its space group.", "No lower state came from starting with parallel spins."]}, "run_times": {"relaxation_and_ground_state": ["The learned potential PET-MAD, first guess at the structure, which DFT may not use (28 atoms): 16 s on 4 vCPUs (AMD EPYC).", "r²SCAN single point, 5 runs (28 atoms): from 24 s (3×3×3 k-mesh, spin-polarised) to 70 s (6×6×6 k-mesh) on 4 vCPUs (Intel Xeon), summing to 3.4 min.", "r²SCAN relaxation, 2 runs (28 atoms, 4 steps): 4 s (5×5×5 k-mesh) and 4 s (6×6×6 k-mesh) on one H100 GPU.", "r²SCAN single point with band energies (28 atoms, 5×5×5 k-mesh, bands at 59 k-points): 4 s on one H100 GPU.", "Together these used 15 vCPU-minutes and 11 s of an H100."]}}